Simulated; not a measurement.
{"formula": "BiMgCo3O8", "space_group": "R-3m", "property": "Bader charges", "method": {"name": "r²SCAN+U (U = 2.3 eV on Co), with Bader's analysis of the density", "program": "our DFT code", "known_error": "In our tests on over 100 crystals, our DFT code's and VASP's mean charges of an element differed by 0.01 e in the median, and by about 0.3 e at most, in perchlorates, where our DFT code's match a calculation with all the electrons."}, "notes": ["Sites are numbered by element in the order of the structure's list, and are given only where an element's atoms differ by 0.05 e or more.", "A Bader charge is not an oxidation state: in a salt it's usually smaller, and in an alloy it also counts how the atoms share the space.", "Our own script averages the atoms' charges, and gives any maximum of the density on a bond between two like atoms of a non-metal or metalloid to those atoms.", "The values leave out spin–orbit coupling.", "The remaining notes are on the crystal's structure and ground state.", "In a compound of low-spin Fe, Co or Ni without moments, the gap in r²SCAN+U can be too wide as well as too narrow."], "caution": "The crystal's structure or ground state is in some doubt; see the notes after the results.", "values": {"mean_charges_e": {"Bi": 2.49, "Mg": 1.77, "Co": 1.47, "O": -1.08}, "charges_of_unlike_sites_e": {"O1": -0.99, "O2": -1.11}, "mean_basin_volumes_Å3": {"Bi": 14.8, "Mg": 4.5, "Co": 7.1, "O": 13.1}}, "structure": {"cell": {"a": 5.706, "c": 15.498}, "sites": [["Bi", "3a", 0, 0, 0], ["Mg", "3b", 0, 0, 0.5], ["Co", "9d", 0.5, 0, 0.5], ["O", "6c", 0, 0, 0.229], ["O", "18h", 0.1552, 0.8448, 0.0993]], "relaxed_in": "r²SCAN+U (U = 2.3 eV on Co)", "starting_structure": "a calculated one from the Materials Project"}, "ground_state": {"method": "r²SCAN+U", "program": "our DFT code", "energy_above_hull_meV_per_atom": 86, "magnetic_order": "none"}, "notes_on_the_results": {"notes": ["The remaining notes are on the crystal's structure and ground state.", "Learned potentials relaxed some other structures of this formula and put them higher, and DFT didn't calculate them, so one may still be lower."]}, "run_times": {"this_property": ["Our DFT code, r²SCAN+U single point with Bader charges (13 atoms, 320 k-points): 26 s on 4 vCPUs (AMD EPYC)."]}}